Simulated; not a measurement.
{"formula": "Y5Ir2Pd", "space_group": "I4/mcm", "property": "Mössbauer parameters", "of": {"nucleus": "193Ir"}, "method": {"name": "r²SCAN", "program": "dft", "known_error": "These runs use the DFT code's usual PAW data, as the ground state did."}, "notes": ["The hyperfine field rests on the calculated magnetic order, leaves out its orbital and dipolar parts, which can be as large, and isn't given as a value. It has hardly been tested at this nucleus, and may be several times off.", "Spin–orbit coupling is left out, which can move the gradients at and beside Ir. In our tests it moved some heavy elements' by next to nothing, and Bi's in Bi₂Se₃ by over half.", "The gradients are those of the magnetic state, whose order, uneven filling of the orbitals or slight distortion can give a site a gradient or an asymmetry that the structure's symmetry forbids."], "caution": "The crystal's structure or ground state is in some doubt; see the notes after the results.", "values": {"sites": {"Ir": {"isomer_shift_mm_per_s": 2.57, "quadrupole_splitting_mm_per_s": -2.82, "Vzz_1e21_V_per_m2": -17.9, "asymmetry": 0.37, "Vzz_axis": "at right angles to c (towards a neighbouring Ir)", "contact_hyperfine_field_T": null}}}, "structure": {"cell": {"a": 7.553, "c": 13.595}, "sites": [["Y", "4c", 0, 0, 0], ["Y", "16l", 0.1655, 0.6655, 0.1385], ["Ir", "8h", 0.3641, 0.8641, 0], ["Pd", "4a", 0, 0, 0.25]], "relaxed_in": "r²SCAN", "starting_structure": "a calculated one from the Alexandria database"}, "ground_state": {"method": "r²SCAN", "program": "dft", "energy_above_hull_meV_per_atom": 34, "magnetic_order": "ferromagnetic", "kind_of_order_is_decided_in_this_method": false}, "notes_on_the_results": {"notes": ["The parameters are for atoms at rest. Velocities are for the γ ray of 73 keV. The splitting has the sign of eQVzz, for the ground level's tabulated quadrupole moment Q of +751 mb (Stone, IAEA, INDC(NDS)-0833, 2021).", "At Ir the calculation gives a contact hyperfine field of −0.5 T, counted as positive along the crystal's net spin moment.", "By Löwdin's projections in the DFT code, Ir's d orbitals hold 8.18 electrons, and dxy + dx²−y² − (dxz + dyz)/2 − dz² is +0.02, with z along the axis of Vzz. These counts move charge from anions to cations, so they compare only between sites with like neighbours, and to about 0.03 electron. A positive imbalance makes Vzz more positive, but uneven p orbitals, which aren't counted, often outweigh it.", "The isomer shift is against Ir metal, from the density at the nucleus by a straight line that is fitted to the measured shifts of 7 sites. So few sites make the known error itself unsure, and five of them are complex ions, which we calculated in salts of our own choice.", "The remaining notes are on the crystal's structure and ground state.", "DFT often gives a metal weak moments that the real one lacks, so this one's may not be real."]}, "run_times": {"this_property": ["r²SCAN single point with electric field gradients (16 atoms, 600 k-points, spin-polarised): 86 s on 16 vCPUs (AMD EPYC).", "r²SCAN single point with electric field gradients on a coarser k-mesh as a check (16 atoms, 245 k-points, spin-polarised): 3.5 min on 4 vCPUs (Intel Xeon).", "r²SCAN single point (16 atoms, 245 k-points, spin-polarised): 1.8 min on 16 vCPUs (Intel Xeon).", "Together these used 66 vCPU-minutes."]}}